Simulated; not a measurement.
{"material": "β-Al₀.₅In₀.₅GaO₃/β-Al₁.₅In₀.₅O₃ on β-Al₁.₅In₀.₅O₃(−201)", "family": "junctions of β-Ga₂O₃'s alloys", "design": {"substrate": "beta-Al1.5In0.5O3", "face": "-201", "first": "beta-Al0.5In0.5GaO3", "second": "beta-Al1.5In0.5O3"}, "junction": "β-Al₀.₅In₀.₅GaO₃/β-Al₁.₅In₀.₅O₃ on β-Al₁.₅In₀.₅O₃(−201)", "structure": "β-gallia", "substrate": "β-Al₁.₅In₀.₅O₃", "face": "(−201)", "method": {"program": "dft", "version": "0.2.0 for most permittivities and relaxations of superlattices", "settings": "PAW at 520 eV. Each layer is relaxed in r²SCAN as a strained bulk crystal. Its band edges are those of a dielectric-dependent hybrid, which is PBE0 with its share of exact exchange set once to the inverse of the layer's electronic permittivity in r²SCAN. r²SCAN adds the shifts from a finer k-mesh and from spin–orbit coupling. The potentials at the atoms of an r²SCAN superlattice line up the two layers, whose middles are held while the interfaces relax, and the barriers are the mean of its two interfaces'."}, "check_against_measurements": {"summary": "The barrier for electrons was compared with 10 measured junctions of β-(Al,Ga)₂O₃ on β-Ga₂O₃ (Bhuiyan et al., 2020, 2021 and 2023; Wakabayashi et al., 2018), each a valence offset from photoemission plus measured gaps, with up to 52% Al, which was rounded to eighths. Its mean error was 0.07 eV in a value and 0.12 eV in a change between two junctions, but nine of the ten come from one laboratory and are uncertain by 0.15 to 0.2 eV, and four are on (100), which isn't offered here since its calculated value depends by up to 0.2 eV on where the alloy's cell is cut. The barrier for holes, on which the type of alignment rests, failed its check, and the face's effect, alloys with In or more Al, other substrates and the gaps are unchecked.", "properties": {"barrier for electrons": {"bar": "met", "least_change_taken_as_resolved": "0.2 eV"}}, "failed": {"barrier for holes": "an error in a change of 0.133 eV, against a bar of 0.06 and 0.125 for predicting no change"}}, "warnings": "An alloy is one small ordered cell, the interfaces are undoped, and the atoms don't vibrate. Whether a layer could be grown, or would relax its strain, separate or take another structure, is untested.", "definitions": "The barrier for electrons is the second layer's conduction edge less the first's, and that for holes is the first's valence edge less the second's. Of the four methods, the last is the result, and the only one that the check against measurements speaks of. The substrate only sets the lattice in the plane. Strain is positive under tension, against a lattice that in an alloy is interpolated linearly between calculated ones.", "barriers_from_the_first_layer_into_the_second_eV": {"r²SCAN": {"electrons": 0.812, "holes": 0.152}, "HSE06": {"electrons": 0.748, "holes": 0.198}, "dielectric-dependent hybrid": {"electrons": 0.873, "holes": 0.449}, "that hybrid with spin–orbit coupling": {"electrons": 0.874, "holes": 0.449}}, "calculated_alignment": "straddling (type I)", "layers": [{"material": "β-Al₀.₅In₀.₅GaO₃", "is_an_ordered_model_of_an_alloy": true, "strains_along_the_cell_vectors_in_the_plane_percent": [-1.84, -2.1], "principal_strains_in_the_plane_percent": [-2.1, -1.84], "strain_along_the_growth_percent": 1.91, "mean_bonds_A": {"In–O": 2.13, "Al–O": 1.957, "Ga–O in tetrahedra": 1.842}, "electronic_permittivity_r2scan": 3.62, "share_of_exact_exchange": 0.276, "orbitals_of_the_edges_r2scan": {"valence": {"O 2p": 0.973, "Ga 4p": 0.008}, "conduction": {"O 2s": 0.279, "O 2p": 0.093, "In 5s": 0.228, "In 5p": 0.015, "Al 3s": 0.071, "Ga 4s": 0.303, "Ga 4p": 0.009}}, "gap_eV": {"r²SCAN": 2.728, "HSE06": 3.806, "dielectric-dependent hybrid": 4.787, "that hybrid with spin–orbit coupling": 4.788}, "structure_before_relaxing_A": {"symbols": ["O", "O", "O", "O", "O", "O", "O", "O", "O", "O", "O", "O", "In", "Al", "In", "Al", "Ga", "Ga", "Ga", "Ga"], "cell": [[14.841328, 0.0, 0.0], [0.0, 3.035, 0.0], [3.511876, 0.0, 4.787334]], "positions": [[3.329627, 0.0, 1.038851], [10.750291, 1.5175, 1.038851], [13.165122, 0.0, 1.053213], [5.744458, 1.5175, 1.053213], [8.291946, 0.0, 1.268643], [15.71261, 1.5175, 1.268643], [10.061258, 0.0, 3.51869], [2.640594, 1.5175, 3.51869], [5.188082, 0.0, 3.73412], [12.608746, 1.5175, 3.73412], [15.023577, 0.0, 3.748482], [7.602913, 1.5175, 3.748482], [5.067123, 0.0, 0.028724], [12.487787, 1.5175, 0.028724], [13.286081, 0.0, 4.75861], [5.865417, 1.5175, 4.75861], [14.857681, 0.0, 1.843123], [7.437017, 1.5175, 1.843123], [3.495523, 0.0, 2.94421], [10.916187, 1.5175, 2.94421]]}, "structure_after_relaxing_A": {"symbols": ["O", "O", "O", "O", "O", "O", "O", "O", "O", "O", "O", "O", "In", "Al", "In", "Al", "Ga", "Ga", "Ga", "Ga"], "cell": [[14.841328, 0.0, 0.0], [0.0, 3.035, 0.0], [3.459418, 0.0, 4.82117]], "positions": [[3.132906, 0.0, 1.093751], [10.954208, 1.5175, 1.009292], [13.246672, -0.0, 0.919899], [5.680547, 1.5175, 1.27507], [8.193448, 0.0, 1.371949], [15.683555, 1.5175, 1.267509], [10.107298, -0.0, 3.449221], [2.61719, 1.5175, 3.553661], [5.054074, 0.0, 3.901271], [12.620198, 1.5175, 3.5461], [15.16784, -0.0, 3.727419], [7.346538, 1.5175, 3.811878], [5.024289, -0.0, 0.021765], [12.631763, 1.5175, -0.049158], [13.276457, 0.0, 4.799405], [5.668983, 1.5175, 4.870328], [14.845964, 0.0, 1.861325], [7.337959, 1.5175, 1.972753], [3.454782, -0.0, 2.959845], [10.962787, 1.5175, 2.848417]]}}, {"material": "β-Al₁.₅In₀.₅O₃", "is_an_ordered_model_of_an_alloy": true, "strains_along_the_cell_vectors_in_the_plane_percent": [0.0, 0.0], "principal_strains_in_the_plane_percent": [0.0, 0.0], "strain_along_the_growth_percent": 0.34, "mean_bonds_A": {"In–O": 2.137, "Al–O": 1.968, "Al–O in tetrahedra": 1.774}, "electronic_permittivity_r2scan": 3.22, "share_of_exact_exchange": 0.311, "orbitals_of_the_edges_r2scan": {"valence": {"O 2p": 0.969, "Al 3p": 0.02}, "conduction": {"O 2s": 0.283, "O 2p": 0.093, "In 5s": 0.32, "In 5p": 0.021, "Al 3s": 0.275, "Al 3p": 0.008}}, "gap_eV": {"r²SCAN": 3.692, "HSE06": 4.751, "dielectric-dependent hybrid": 6.109, "that hybrid with spin–orbit coupling": 6.111}, "structure_before_relaxing_A": {"symbols": ["O", "O", "O", "O", "O", "O", "O", "O", "O", "O", "O", "O", "In", "Al", "In", "Al", "Al", "Al", "Al", "Al"], "cell": [[14.841328, 0.0, 0.0], [0.0, 3.035, 0.0], [3.413725, 0.0, 4.654295]], "positions": [[3.308328, 0.0, 1.009982], [10.728992, 1.5175, 1.009982], [13.143528, 0.0, 1.023945], [5.722864, 1.5175, 1.023945], [8.265936, 0.0, 1.233388], [15.6866, 1.5175, 1.233388], [9.989117, 0.0, 3.420907], [2.568453, 1.5175, 3.420907], [5.111525, 0.0, 3.63035], [12.532189, 1.5175, 3.63035], [14.946725, 0.0, 3.644313], [7.526061, 1.5175, 3.644313], [5.066534, 0.0, 0.027926], [12.487198, 1.5175, 0.027926], [13.188519, 0.0, 4.626369], [5.767855, 1.5175, 4.626369], [14.819893, 0.0, 1.791904], [7.399229, 1.5175, 1.791904], [3.435161, 0.0, 2.862392], [10.855825, 1.5175, 2.862392]]}, "structure_after_relaxing_A": {"symbols": ["O", "O", "O", "O", "O", "O", "O", "O", "O", "O", "O", "O", "In", "Al", "In", "Al", "Al", "Al", "Al", "Al"], "cell": [[14.841328, 0.0, 0.0], [0.0, 3.035, 0.0], [3.441089, 0.0, 4.67021]], "positions": [[3.128133, -0.0, 1.096273], [11.003571, 1.5175, 1.046685], [13.329655, 0.0, 0.91455], [5.770814, 1.5175, 1.138775], [8.13535, -0.0, 1.386156], [15.643293, 1.5175, 1.258629], [10.147067, 0.0, 3.284053], [2.639124, 1.5175, 3.411581], [4.952761, -0.0, 3.75566], [12.511603, 1.5175, 3.531435], [15.154283, 0.0, 3.573937], [7.278845, 1.5175, 3.623524], [5.000464, -0.0, -0.029887], [12.659729, 1.5175, -0.028938], [13.281952, 0.0, 4.700096], [5.622688, 1.5175, 4.699148], [14.89309, 0.0, 1.77429], [7.336293, 1.5175, 1.852327], [3.389327, -0.0, 2.895919], [10.946124, 1.5175, 2.817883]]}}], "superlattice": {"thicknesses_A": {"β-Al₀.₅In₀.₅GaO₃": 14.5, "β-Al₁.₅In₀.₅O₃": 14.0}, "atoms_held": [1, 4, 7, 10, 13, 16, 19, 22, 25, 28, 31, 34, 37, 40, 43, 46, 49, 52, 55, 58, 61, 64, 67, 70, 73, 76, 79, 82, 85, 88, 91, 94, 97, 100, 103, 106, 109, 112, 115, 118], "structure_before_relaxing_A": {"symbols": ["O", "O", "O", "O", "O", "O", "O", "O", "O", "O", "O", "O", "O", "O", "O", "O", "O", "O", "O", "O", "O", "O", "O", "O", "O", "O", "O", "O", "O", "O", "O", "O", "O", "O", "O", "O", "In", "In", "In", "Al", "Al", "Al", "In", "In", "In", "Al", "Al", "Al", "Ga", "Ga", "Ga", "Ga", "Ga", "Ga", "Ga", "Ga", "Ga", "Ga", "Ga", "Ga", "O", "O", "O", "O", "O", "O", "O", "O", "O", "O", "O", "O", "O", "O", "O", "O", "O", "O", "O", "O", "O", "O", "O", "O", "O", "O", "O", "O", "O", "O", "O", "O", "O", "O", "O", "O", "In", "In", "In", "Al", "Al", "Al", "In", "In", "In", "Al", "Al", "Al", "Al", "Al", "Al", "Al", "Al", "Al", "Al", "Al", "Al", "Al", "Al", "Al"], "cell": [[14.841328, 0.0, 0.0], [0.0, 3.035, 0.0], [5.860193, 0.0, 28.47414]], "positions": [[3.132906, 0.0, 1.093751], [6.592324, 0.0, 5.914921], [10.051742, 0.0, 10.736091], [10.954208, 1.5175, 1.009292], [14.413626, 1.5175, 5.830462], [3.031716, 1.5175, 10.651632], [13.246672, 0.0, 0.919899], [1.864762, 0.0, 5.741069], [5.32418, 0.0, 10.562239], [5.680547, 1.5175, 1.27507], [9.139965, 1.5175, 6.09624], [12.599383, 1.5175, 10.91741], [8.193448, 0.0, 1.371949], [11.652866, 0.0, 6.193119], [15.112284, 0.0, 11.014289], [0.842227, 1.5175, 1.267509], [4.301645, 1.5175, 6.088679], [7.761063, 1.5175, 10.909849], [10.107298, 0.0, 3.449221], [13.566716, 0.0, 8.270391], [17.026134, 0.0, 13.091561], [2.61719, 1.5175, 3.553661], [6.076608, 1.5175, 8.374831], [9.536026, 1.5175, 13.196001], [5.054074, 0.0, 3.901271], [8.513492, 0.0, 8.722441], [11.97291, 0.0, 13.543611], [12.620198, 1.5175, 3.5461], [16.079616, 1.5175, 8.36727], [4.697706, 1.5175, 13.18844], [15.16784, 0.0, 3.727419], [3.78593, 0.0, 8.548589], [7.245348, 0.0, 13.369759], [7.346538, 1.5175, 3.811878], [10.805956, 1.5175, 8.633048], [14.265374, 1.5175, 13.454218], [5.024289, 0.0, 0.021765], [8.483707, 0.0, 4.842935], [11.943125, 0.0, 9.664105], [18.491956, 1.5175, 28.424982], [1.249853, 1.5175, 4.772012], [4.709271, 1.5175, 9.593182], [13.276457, 0.0, 4.799405], [16.735875, 0.0, 9.620575], [5.353965, 0.0, 14.441745], [5.668983, 1.5175, 4.870328], [9.128401, 1.5175, 9.691498], [12.587819, 1.5175, 14.512668], [14.845964, 0.0, 1.861325], [3.464054, 0.0, 6.682495], [6.923472, 0.0, 11.503665], [7.337959, 1.5175, 1.972753], [10.797377, 1.5175, 6.793923], [14.256795, 1.5175, 11.615093], [3.454782, 0.0, 2.959845], [6.9142, 0.0, 7.781015], [10.373618, 0.0, 12.602185], [10.962787, 1.5175, 2.848417], [14.422205, 1.5175, 7.669587], [3.040295, 1.5175, 12.490757], [13.506387, 0.0, 15.559783], [16.947476, 0.0, 20.229993], [5.547237, 0.0, 24.900203], [6.540497, 1.5175, 15.510195], [9.981586, 1.5175, 20.180405], [13.422675, 1.5175, 24.850615], [8.866581, 0.0, 15.37806], [12.30767, 0.0, 20.04827], [15.748759, 0.0, 24.71848], [16.149068, 1.5175, 15.602285], [4.748829, 1.5175, 20.272495], [8.189918, 1.5175, 24.942705], [3.672276, 0.0, 15.849666], [7.113365, 0.0, 20.519876], [10.554454, 0.0, 25.190086], [11.180219, 1.5175, 15.722139], [14.621308, 1.5175, 20.392349], [18.062397, 1.5175, 25.062559], [5.683993, 0.0, 17.747563], [9.125082, 0.0, 22.417773], [12.566171, 0.0, 27.087983], [13.017378, 1.5175, 17.875091], [16.458467, 1.5175, 22.545301], [19.899556, 1.5175, 27.215511], [15.331015, 0.0, 18.21917], [18.772104, 0.0, 22.88938], [7.371865, 0.0, 27.55959], [8.048529, 1.5175, 17.994945], [11.489618, 1.5175, 22.665155], [14.930707, 1.5175, 27.335365], [10.691209, 0.0, 18.037447], [14.132298, 0.0, 22.707657], [17.573387, 0.0, 27.377867], [17.657099, 1.5175, 18.087034], [6.25686, 1.5175, 22.757244], [9.697949, 1.5175, 27.427454], [15.378718, 0.0, 14.433623], [3.978479, 0.0, 19.103833], [7.419568, 0.0, 23.774043], [8.196655, 1.5175, 14.434572], [11.637744, 1.5175, 19.104782], [15.078833, 1.5175, 23.774992], [8.818878, 0.0, 19.163606], [12.259967, 0.0, 23.833816], [9.840863, 0.0, 0.029886], [16.000942, 1.5175, 19.162658], [19.442031, 1.5175, 23.832868], [2.181599, 1.5175, 0.028938], [10.430016, 0.0, 16.2378], [13.871105, 0.0, 20.90801], [17.312194, 0.0, 25.57822], [17.714547, 1.5175, 16.315837], [6.314308, 1.5175, 20.986047], [9.755397, 1.5175, 25.656257], [13.767581, 0.0, 17.359429], [17.20867, 0.0, 22.029639], [5.808431, 0.0, 26.699849], [6.48305, 1.5175, 17.281393], [9.924139, 1.5175, 21.951603], [13.365228, 1.5175, 26.621813]]}, "structure_after_relaxing_A": {"symbols": ["O", "O", "O", "O", "O", "O", "O", "O", "O", "O", "O", "O", "O", "O", "O", "O", "O", "O", "O", "O", "O", "O", "O", "O", "O", "O", "O", "O", "O", "O", "O", "O", "O", "O", "O", "O", "In", "In", "In", "Al", "Al", "Al", "In", "In", "In", "Al", "Al", "Al", "Ga", "Ga", "Ga", "Ga", "Ga", "Ga", "Ga", "Ga", "Ga", "Ga", "Ga", "Ga", "O", "O", "O", "O", "O", "O", "O", "O", "O", "O", "O", "O", "O", "O", "O", "O", "O", "O", "O", "O", "O", "O", "O", "O", "O", "O", "O", "O", "O", "O", "O", "O", "O", "O", "O", "O", "In", "In", "In", "Al", "Al", "Al", "In", "In", "In", "Al", "Al", "Al", "Al", "Al", "Al", "Al", "Al", "Al", "Al", "Al", "Al", "Al", "Al", "Al"], "cell": [[14.841328, 0.0, 0.0], [0.0, 3.035, 0.0], [5.860193, 0.0, 28.47414]], "positions": [[3.127358, -0.0, 1.079275], [6.592324, 0.0, 5.914921], [10.049701, -0.0, 10.72934], [10.974648, 1.5175, 1.01744], [14.413626, 1.5175, 5.830462], [3.038161, 1.5175, 10.646748], [13.258608, 0.0, 0.916145], [1.864762, 0.0, 5.741069], [5.326398, 0.0, 10.570783], [5.688355, 1.5175, 1.23531], [9.139965, 1.5175, 6.09624], [12.584701, 1.5175, 10.921578], [8.206182, 0.0, 1.413237], [11.652866, 0.0, 6.193119], [15.094839, -0.0, 10.997601], [0.846611, 1.5175, 1.281613], [4.301645, 1.5175, 6.088679], [7.761175, 1.5175, 10.913343], [10.124743, 0.0, 3.465908], [13.566716, 0.0, 8.270391], [17.0134, -0.0, 13.050273], [2.617079, 1.5175, 3.550167], [6.076608, 1.5175, 8.374831], [9.531643, 1.5175, 13.181897], [5.051856, -0.0, 3.892727], [8.513492, 0.0, 8.722441], [11.960974, -0.0, 13.547365], [12.634881, 1.5175, 3.541931], [16.079616, 1.5175, 8.36727], [4.689899, 1.5175, 13.228199], [15.169881, 0.0, 3.734169], [3.78593, 0.0, 8.548589], [7.250895, 0.0, 13.384235], [7.340093, 1.5175, 3.816762], [10.805956, 1.5175, 8.633048], [14.244934, 1.5175, 13.446069], [5.006486, -0.0, -0.006201], [8.483707, 0.0, 4.842935], [11.942217, -0.0, 9.660568], [18.50099, 1.5175, 28.43034], [1.249853, 1.5175, 4.772012], [4.710745, 1.5175, 9.595395], [13.277365, 0.0, 4.802942], [16.735875, 0.0, 9.620575], [5.371768, 0.0, 14.469711], [5.667509, 1.5175, 4.868115], [9.128401, 1.5175, 9.691498], [12.578784, 1.5175, 14.50731], [14.851409, 0.0, 1.872069], [3.464054, 0.0, 6.682495], [6.927337, 0.0, 11.515178], [7.330042, 1.5175, 1.975329], [10.797377, 1.5175, 6.793923], [14.24795, 1.5175, 11.605997], [3.450917, -0.0, 2.948332], [6.9142, 0.0, 7.781015], [10.368173, -0.0, 12.591441], [10.971632, 1.5175, 2.857513], [14.422205, 1.5175, 7.669587], [3.048212, 1.5175, 12.488181], [13.511421, 0.0, 15.573024], [16.947476, 0.0, 20.229993], [5.548731, 0.0, 24.906314], [6.521766, 1.5175, 15.504197], [9.981586, 1.5175, 20.180405], [13.414153, 1.5175, 24.856687], [8.856037, -0.0, 15.382115], [12.30767, 0.0, 20.04827], [15.746227, -0.0, 24.711731], [16.143773, 1.5175, 15.637049], [4.748829, 1.5175, 20.272495], [8.201486, 1.5175, 24.940984], [3.66801, -0.0, 15.815201], [7.113365, 0.0, 20.519876], [10.566499, 0.0, 25.198451], [11.177489, 1.5175, 15.709484], [14.621308, 1.5175, 20.392349], [18.061633, 1.5175, 25.058673], [5.671947, -0.0, 17.739199], [9.125082, 0.0, 22.417773], [12.570437, 0.0, 27.122448], [13.018141, 1.5175, 17.878976], [16.458467, 1.5175, 22.545301], [19.902286, 1.5175, 27.228166], [15.333548, 0.0, 18.225919], [18.772104, 0.0, 22.88938], [7.38241, 0.0, 27.555534], [8.03696, 1.5175, 17.996666], [11.489618, 1.5175, 22.665155], [14.936002, 1.5175, 27.300601], [10.689716, -0.0, 18.031336], [14.132298, 0.0, 22.707657], [17.568354, -0.0, 27.364626], [17.665622, 1.5175, 18.080963], [6.25686, 1.5175, 22.757244], [9.716681, 1.5175, 27.433453], [15.393837, 0.0, 14.459276], [3.978479, 0.0, 19.103833], [7.421219, 0.0, 23.778288], [8.188964, 1.5175, 14.430342], [11.637744, 1.5175, 19.104782], [15.077102, 1.5175, 23.773544], [8.817228, -0.0, 19.159362], [12.259967, 0.0, 23.833816], [9.825745, -0.0, 0.004234], [16.002673, 1.5175, 19.164106], [19.442031, 1.5175, 23.832868], [2.18929, 1.5175, 0.033168], [10.424638, -0.0, 16.228153], [13.871105, 0.0, 20.90801], [17.309614, -0.0, 25.56793], [17.722347, 1.5175, 16.311351], [6.314308, 1.5175, 20.986047], [9.763816, 1.5175, 25.663036], [13.770161, 0.0, 17.369719], [17.20867, 0.0, 22.029639], [5.813809, 0.0, 26.709497], [6.47463, 1.5175, 17.274614], [9.924139, 1.5175, 21.951603], [13.357428, 1.5175, 26.626299]]}}, "run_times": ["r²SCAN relaxation of a strained layer in the DFT code, 2 runs (20 atoms): 23 to 36 s each on 16 vCPUs (AMD EPYC, Intel Xeon).", "r²SCAN bands and permittivity of a strained layer in the DFT code, 2 runs (20 atoms): 46 to 61 s each on 16 vCPUs (AMD EPYC, Intel Xeon).", "r²SCAN, HSE06, dielectric-dependent hybrid and spin–orbit levels of a strained layer in the DFT code, 2 runs (20 atoms): 102 to 180 s each on 16 vCPUs (AMD EPYC, Intel Xeon).", "r²SCAN relaxation of the superlattice (120 atoms): 87 s on 16 vCPUs (Intel Xeon)."]}